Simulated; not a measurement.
{"material": "amorphous SiO₂/largely crystalline HfO₂ with an oxide layer of 50% Al and 50% Dy, at 3.6×10¹⁴ cations/cm²", "family": "thinner and thicker dipole layers between amorphous silica and largely crystalline hafnia", "design": {"dopant": "Al", "codopant": "Dy", "share": 50, "cations": 4}, "added_cations_1e14_per_cm2": {"Al": 1.81, "Dy": 1.81}, "method": "Learned potentials made this structure. NEP89 quenched the two films, and PET-MAD relaxed them, and then, with every mass set to 25 u, melted the middle of the stack at 5000 K, held it at 3200 K for 4.5 ps, cooled it to 1400 K in 9 ps and then to 100 K, and relaxed it. r²SCAN in our DFT code at 500 eV (PAW, Γ point, dipole correction) then relaxed it for up to 12 steps, towards 0.12 eV/Å. Atoms tagged 0 stayed where the potentials put them, and those tagged 2 moved as one body. The undoped stacks' and crystalline oxides' values were calculated beforehand in our DFT code, with the same PAW files. A threshold shift is the vacuum step of a blank, which is the same stack with a layer of HfO₂, less this stack's. The learned potential is poor for open 4f shells, so it melted Y in place of Dy, and only the DFT relaxation tells the two apart. There Dy is trivalent, with its 4f electrons held in the core, so their levels are left out of the gap. The blank's layer has as many cations as this one. What HSE06 adds to the blank is taken from a blank with eight. No cell was tested for whether bonds still join the silica to the hafnia.", "check_against_measurements": "At this dose the method failed its check. With La, Al and Y, mean shifts from the blank were 0.165 V off, where predicting no shift gives 0.166, though the three came out in the measured order. From the stack with no layer, which wasn't the check's zero, they were 0.05 V off. The measured values were interpolated or scaled from other doses, and the other elements and quantities are unchecked at this one. Measured with Al alone, in other stacks: +40 mV for each 10¹⁴/cm² (Suarez-Segovia et al., IEEE Electron Device Letters), and +0.12 V for 0.56 nm of its oxide (Zheng et al., IEEE Transactions on Electron Devices, 2022). Measured with Dy alone, in other stacks: about −0.25 V from a 1 nm cap, of which an unknown share reached the interface (Van Elshocht et al., Journal of Vacuum Science and Technology B 27, 209, 2009).", "limits": "There is no silicon channel, gate metal or fixed charge, and the layer was put at the interface by hand. The potentials have no explicit long-range electrostatics. PET-MAD's energies favour large dipoles more than r²SCAN's do, so it probably exaggerates differences between layers. The slab's free faces can set its gap. The melt's height is fixed by an assumed volume for each oxide, which the added thickness mostly repeats.", "note": "This is one small glass. Its step scatters from glass to glass by 0.6 to 1.2 V, depending on the layer, so only the mean of many is a prediction. A state's shares are as our DFT code divides it among the atoms, and another division would give other shares.", "caution": "Some of these results are doubtful; see the notes after them.", "zero_of_the_shifts": "The blank only adds HfO₂ to HfO₂, which should shift nothing, yet its vacuum step lies 0.21 ± 0.05 V from that of the stack with no layer, for an unknown cause. So the zero of these shifts is unsure by about that much, and those from the blank were mostly more negative than the measured ones. This layer's mean shift is negative from the blank and positive from the stack with no layer, so the calculation doesn't show which way it moves a threshold.", "threshold_shift_of_all_cells_V": {"mean": -0.112, "standard_error": 0.088, "cells": 124, "mean_from_the_stack_with_no_layer": 0.103}, "r2SCAN": {"vacuum_step_hafnia_less_silica_eV": -1.744, "slab_gap_eV": 4.528, "highest_filled_state_shares": {"O": 0.95, "Si": 0.0, "Hf": 0.05, "Al": 0.0, "Dy": 0.0}, "lowest_empty_state_shares": {"O": 0.41, "Si": 0.0, "Hf": 0.58, "Al": 0.0, "Dy": 0.01}, "threshold_shift_V": -0.212, "largest_force_left_eV_per_angstrom": 0.108, "dopants": {"Al": {"effective_coordination_number": 3.91, "oxygen_bond_angstrom": 1.758, "share_of_its_oxygens_on_Si": 0.5, "share_of_its_oxygens_on_Hf": 0.62}, "Dy": {"effective_coordination_number": 5.53, "oxygen_bond_angstrom": 2.266, "share_of_its_oxygens_on_Si": 0.42, "share_of_its_oxygens_on_Hf": 0.83}}, "Si_O_Si_bridges": 40, "oxygens_on_one_Si": 16, "O_O_bonds": 0}, "structure_from_the_learned_potentials": {"cell_angstrom": [10.5, 10.5, 28.0], "elements": "O O O O O Si O Si O O O O Si O Si O Si O Si O O O O Si O Si Si Si O Si O O O Si O Si Si O Si Si O O Si O O Si O Si O O O O O O O Si Si O O O O Si O O O O O O Si O O Si O O O O Hf O Hf Hf Hf Hf O O O O O O O Hf O O O O O O Hf O Hf Hf O O O O O O Hf O O O O Hf O Hf O O O Hf O Hf O O O O Hf O O O O O Hf Hf Hf O O Hf Hf O O Hf O Hf Hf Hf O Al O O O Dy Dy O O Al", "tags": "1110100010101001100111111110100100011111110100100011001110100000010000101121112222212122212111212212111121221121212122222211221222121111121121121111111111", "positions_angstrom": [[3.802, 2.071, 10.081], [2.991, 7.701, 10.044], [5.366, 3.185, 12.028], [7.817, 4.798, 8.168], [1.576, 5.287, 13.731], [1.522, 1.25, 6.417], [5.402, 3.393, 7.911], [4.64, 0.647, 6.548], [9.682, 10.284, 11.809], [2.52, 8.545, 5.597], [4.167, 4.512, 10.005], [1.077, 5.396, 6.898], [4.282, 0.614, 9.599], [9.558, 6.74, 8.129], [8.636, 4.002, 7.012], [9.483, 0.859, 9.291], [4.053, 7.625, 11.309], [3.071, 0.876, 6.303], [10.462, 2.067, 8.77], [3.541, 8.867, 12.215], [1.643, 0.394, 15.053], [7.775, 6.846, 10.029], [7.623, 3.651, 13.158], [0.233, 4.298, 10.755], [7.919, 1.527, 11.294], [0.562, 9.696, 15.391], [4.467, 10.172, 12.373], [1.106, 8.886, 6.314], [8.144, 8.196, 12.394], [4.436, 5.568, 5.916], [0.708, 10.421, 5.854], [0.552, 2.863, 10.054], [4.964, 9.688, 5.915], [10.241, 6.297, 6.71], [1.336, 2.779, 5.812], [9.1, 9.358, 13.04], [4.078, 3.28, 11.088], [7.736, 9.499, 10.196], [6.055, 3.26, 13.479], [8.632, 0.316, 10.558], [3.852, 6.27, 12.118], [9.455, 4.909, 10.065], [2.011, 4.146, 6.444], [10.191, 3.949, 12.259], [1.316, 8.785, 7.941], [4.153, 4.334, 8.396], [3.529, 0.884, 12.84], [5.995, 3.208, 6.387], [0.04, 7.7, 5.932], [4.352, 5.691, 7.537], [10.341, 9.051, 14.062], [8.26, 10.45, 13.966], [7.597, 3.036, 6.281], [9.241, 5.176, 6.042], [2.92, 10.253, 9.433], [0.232, 4.44, 13.764], [7.289, 8.1, 10.925], [9.753, 3.099, 7.753], [5.683, 7.865, 11.062], [5.626, 4.54, 5.522], [3.855, 8.33, 7.836], [4.02, 8.399, 6.206], [4.667, 7.1, 5.47], [5.421, 1.825, 5.783], [1.115, 1.322, 7.962], [5.103, 0.039, 10.886], [2.792, 3.655, 7.797], [5.012, 0.698, 8.132], [2.661, 8.774, 8.858], [3.067, 4.83, 5.402], [2.88, 3.502, 12.213], [8.626, 5.834, 9.098], [8.848, 3.28, 18.331], [3.811, 5.721, 16.923], [2.161, 2.108, 22.597], [3.16, 2.656, 15.438], [3.88, 9.541, 18.41], [7.326, 5.598, 16.712], [7.41, 8.506, 22.17], [2.159, 5.92, 21.074], [0.41, 8.507, 22.172], [0.41, 3.255, 22.172], [7.41, 7.033, 20.782], [9.018, 8.462, 18.39], [0.409, 9.757, 20.588], [7.16, 0.909, 16.989], [0.411, 1.784, 20.782], [5.661, 7.361, 22.596], [0.411, 4.507, 20.589], [6.544, 0.003, 14.992], [9.158, 9.8, 22.543], [5.545, 9.754, 13.512], [2.161, 5.504, 18.944], [3.74, 8.308, 16.852], [9.159, 2.108, 22.596], [8.53, 2.724, 15.509], [3.911, 8.506, 22.173], [7.409, 1.783, 20.782], [2.363, 2.059, 13.856], [5.659, 5.919, 21.074], [0.633, 5.646, 16.922], [3.006, 2.883, 18.322], [5.694, 5.752, 18.942], [6.809, 8.967, 16.314], [2.16, 7.359, 22.598], [5.692, 8.479, 18.637], [5.659, 0.67, 21.071], [9.16, 7.359, 22.597], [5.83, 4.464, 14.548], [1.985, 8.236, 18.779], [3.908, 4.505, 20.591], [0.252, 9.382, 18.42], [7.409, 9.756, 20.586], [2.156, 6.914, 17.26], [3.908, 9.756, 20.589], [9.184, 0.485, 18.874], [2.157, 9.801, 22.546], [2.159, 0.67, 21.072], [0.41, 7.034, 20.783], [9.16, 0.671, 21.071], [5.66, 2.11, 22.597], [5.659, 4.551, 22.548], [5.671, 0.473, 19.034], [9.186, 5.654, 18.987], [7.41, 3.255, 22.172], [3.91, 1.783, 20.783], [10.103, 10.471, 16.504], [3.91, 7.032, 20.786], [7.408, 4.506, 20.589], [2.157, 4.55, 22.549], [7.436, 4.688, 18.512], [9.16, 5.92, 21.073], [7.375, 9.59, 18.345], [0.546, 2.621, 17.301], [0.482, 2.839, 14.182], [2.358, 1.653, 17.004], [4.041, 4.506, 18.475], [9.159, 4.549, 22.545], [2.05, 0.276, 18.575], [9.188, 1.734, 17.152], [5.66, 9.801, 22.545], [0.273, 4.464, 18.392], [7.827, 4.517, 15.088], [3.91, 3.255, 22.173], [5.796, 3.298, 18.032], [5.634, 1.591, 17.699], [6.061, 1.837, 14.278], [9.541, 5.23, 14.471], [1.017, 8.523, 16.413], [5.607, 7.136, 16.917], [8.954, 2.029, 13.078], [1.425, 5.329, 10.861], [4.268, 0.642, 16.995], [2.469, 5.294, 12.246]]}, "structure_after_r2SCAN": {"cell_angstrom": [10.5, 10.5, 28.0], "elements": "O O O O O Si O Si O O O O Si O Si O Si O Si O O O O Si O Si Si Si O Si O O O Si O Si Si O Si Si O O Si O O Si O Si O O O O O O O Si Si O O O O Si O O O O O O Si O O Si O O O O Hf O Hf Hf Hf Hf O O O O O O O Hf O O O O O O Hf O Hf Hf O O O O O O Hf O O O O Hf O Hf O O O Hf O Hf O O O O Hf O O O O O Hf Hf Hf O O Hf Hf O O Hf O Hf Hf Hf O Al O O O Dy Dy O O Al", "tags": "1110100010101001100111111110100100011111110100100011001110100000010000101121112222212122212111212212111121221121212122222211221222121111121121121111111111", "positions_angstrom": [[3.744, 2.086, 10.041], [2.973, 7.701, 10.041], [5.328, 3.202, 11.945], [7.817, 4.798, 8.168], [1.551, 5.312, 13.703], [1.522, 1.25, 6.417], [5.402, 3.393, 7.911], [4.64, 0.647, 6.548], [9.659, 10.319, 11.751], [2.52, 8.545, 5.597], [4.134, 4.542, 9.992], [1.077, 5.396, 6.898], [4.258, 0.633, 9.58], [9.558, 6.74, 8.129], [8.636, 4.002, 7.012], [9.462, 0.879, 9.266], [4.039, 7.647, 11.297], [3.071, 0.876, 6.303], [10.462, 2.067, 8.77], [3.523, 8.904, 12.183], [1.577, 0.451, 14.948], [7.77, 6.861, 10.014], [7.569, 3.794, 13.042], [0.232, 4.308, 10.738], [7.879, 1.553, 11.255], [0.479, 9.794, 15.314], [4.442, 10.213, 12.334], [1.106, 8.886, 6.314], [8.098, 8.257, 12.356], [4.436, 5.568, 5.916], [0.708, 10.421, 5.854], [0.562, 2.876, 10.04], [4.964, 9.688, 5.915], [10.241, 6.297, 6.71], [1.336, 2.779, 5.812], [9.064, 9.419, 12.983], [4.022, 3.294, 11.043], [7.706, 9.526, 10.146], [6.017, 3.346, 13.38], [8.598, 0.346, 10.521], [3.836, 6.307, 12.132], [9.438, 4.908, 10.072], [2.011, 4.146, 6.444], [10.2, 3.94, 12.238], [1.316, 8.785, 7.941], [4.153, 4.334, 8.396], [3.511, 0.931, 12.791], [5.995, 3.208, 6.387], [0.04, 7.7, 5.932], [4.352, 5.691, 7.537], [10.288, 9.087, 14.006], [8.24, 10.522, 13.906], [7.597, 3.036, 6.281], [9.241, 5.176, 6.042], [2.911, 10.252, 9.43], [0.201, 4.478, 13.746], [7.266, 8.129, 10.879], [9.753, 3.099, 7.753], [5.662, 7.888, 11.026], [5.626, 4.54, 5.522], [3.855, 8.33, 7.836], [4.02, 8.399, 6.206], [4.667, 7.1, 5.47], [5.421, 1.825, 5.783], [1.115, 1.322, 7.962], [5.097, 0.078, 10.861], [2.792, 3.655, 7.797], [5.012, 0.698, 8.132], [2.661, 8.774, 8.858], [3.067, 4.83, 5.402], [2.834, 3.531, 12.166], [8.626, 5.834, 9.098], [8.743, 3.426, 18.225], [3.711, 5.843, 16.814], [2.044, 2.262, 22.484], [3.095, 2.719, 15.31], [3.779, 9.672, 18.307], [7.22, 5.723, 16.596], [7.294, 8.66, 22.057], [2.042, 6.074, 20.962], [0.293, 8.661, 22.06], [0.294, 3.41, 22.06], [7.294, 7.187, 20.669], [8.922, 8.623, 18.311], [0.293, 9.912, 20.475], [7.068, 1.046, 16.889], [0.294, 1.938, 20.67], [5.544, 7.515, 22.484], [0.294, 4.661, 20.477], [6.52, 0.094, 14.92], [9.041, 9.954, 22.431], [5.518, 9.807, 13.474], [2.055, 5.632, 18.831], [3.636, 8.436, 16.758], [9.042, 2.262, 22.483], [8.432, 2.88, 15.426], [3.794, 8.66, 22.061], [7.292, 1.937, 20.669], [2.286, 2.092, 13.759], [5.543, 6.073, 20.962], [0.533, 5.773, 16.806], [2.99, 2.982, 18.183], [5.588, 5.905, 18.821], [6.75, 9.069, 16.244], [2.043, 7.513, 22.486], [5.589, 8.628, 18.535], [5.542, 0.824, 20.959], [9.043, 7.513, 22.485], [5.738, 4.526, 14.45], [1.894, 8.361, 18.702], [3.791, 4.66, 20.478], [0.16, 9.517, 18.332], [7.293, 9.911, 20.474], [2.063, 7.037, 17.169], [3.791, 9.91, 20.476], [9.078, 0.643, 18.766], [2.041, 9.955, 22.434], [2.042, 0.825, 20.96], [0.294, 7.188, 20.67], [9.043, 0.825, 20.958], [5.543, 2.264, 22.484], [5.542, 4.705, 22.436], [5.567, 0.632, 18.925], [9.068, 5.806, 18.871], [7.293, 3.409, 22.06], [3.793, 1.938, 20.671], [10.021, 10.62, 16.39], [3.793, 7.186, 20.673], [7.291, 4.66, 20.476], [2.04, 4.704, 22.437], [7.33, 4.824, 18.397], [9.043, 6.074, 20.961], [7.276, 9.74, 18.248], [0.467, 2.768, 17.244], [0.41, 2.891, 14.211], [2.26, 1.782, 16.901], [3.952, 4.642, 18.366], [9.043, 4.703, 22.433], [1.936, 0.416, 18.462], [9.11, 1.884, 17.056], [5.544, 9.955, 22.433], [0.153, 4.62, 18.287], [7.745, 4.668, 14.975], [3.793, 3.409, 22.061], [5.706, 3.434, 17.918], [5.521, 1.728, 17.574], [6.111, 1.914, 14.152], [9.493, 5.311, 14.37], [0.912, 8.643, 16.362], [5.508, 7.264, 16.835], [8.859, 2.128, 13.049], [1.403, 5.363, 10.843], [4.167, 0.75, 16.89], [2.45, 5.331, 12.224]]}, "notes_on_the_results": {"known_limit": "Where our DFT code holds a lanthanide's 4f shell in the core, it uses pslibrary's PAW files with an added f projector. That projector was set by agreement with VASP, so a repeat in VASP isn't wholly independent. "}, "run_times": ["melt and quench of 2 cells with the learned potential PET-MAD, 64 runs (154 atoms): 1,965 to 4,939 s each on 4 vCPUs (AMD EPYC, Intel Xeon).", "r²SCAN relaxation in our DFT code, 126 runs (154 atoms): 100 to 594 s each on 16 vCPUs (AMD EPYC, Intel Xeon).", "HSE06 single point in our DFT code, 4 runs (154 atoms): 413 to 609 s each on 16 vCPUs (AMD EPYC)."]}